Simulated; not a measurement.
{"formula": "AgSnAsSe3", "space_group": "P2_1/m", "property": "Mössbauer parameters", "of": {"nucleus": "119Sn"}, "method": {"name": "r²SCAN+rVV10", "program": "dft", "known_error": "In our tests its isomer shifts missed 27 measured ones by 0.12 mm/s on average, and its splittings were typically a quarter off, and too large for tin(II)."}, "notes": ["The parameters are for atoms at rest. Velocities are for the γ ray of 23.87 keV. The splitting has the sign of eQVzz, for the excited level's tabulated quadrupole moment Q of −132 mb (Stone, IAEA, INDC(NDS)-0833, 2021).", "The isomer shift is against CaSnO₃ or SnO₂, from the density at the nucleus by a straight line that is fitted to the measured shifts of 27 sites. How well it ranks similar crystals hasn't been tested.", "Spin–orbit coupling is left out, which can move the gradients at and beside Sn. In our tests it moved some heavy elements' by next to nothing, and Bi's in Bi₂Se₃ by over half.", "The remaining notes are on the crystal's structure and ground state.", "r²SCAN+rVV10 puts Cu's and Ag's filled d levels too high, so such a compound's gap is typically 0.6 to 1.1 eV too narrow, and can close."], "structure": {"cell": {"a": 8.227, "b": 3.892, "c": 9.232, "beta": 102.38}, "sites": [["Ag", "2e", 0.0818, 0.25, 0.0995], ["Sn", "2e", 0.219, 0.25, 0.7776], ["As", "2e", 0.6863, 0.25, 0.6064], ["Se", "2e", 0.1069, 0.25, 0.3872], ["Se", "2e", 0.5654, 0.25, 0.3422], ["Se", "2e", 0.7253, 0.25, -0.007]], "relaxed_in": "r²SCAN+rVV10", "starting_structure": "a calculated one from the Alexandria database"}, "values": {"sites": {"Sn": {"isomer_shift_mm_per_s": 3.56, "quadrupole_splitting_mm_per_s": -0.82, "Vzz_1e21_V_per_m2": 9.86, "asymmetry": 0.21, "Vzz_axis": "along a"}}}, "ground_state": {"method": "r²SCAN+rVV10", "program": "dft", "energy_above_hull_meV_per_atom": 97, "magnetic_order": "none"}, "notes_on_the_results": {"notes": ["By Löwdin's projections, Sn's valence shell holds 1.87 s and 1.79 p electrons, of which the p orbital along the axis of Vzz holds 0.57 electrons, and the two across it 0.61 each on average. These counts move charge from anions to cations, so they compare only between sites with like neighbours, and to about 0.03 electron. In our tests an imbalance of under 0.2 electron followed the gradient poorly. In a few test crystals an s electron was worth about +3.6 mm/s of shift, and a p electron −0.4."]}, "run_times": {"this_property": ["r²SCAN+rVV10 single point with electric field gradients (12 atoms, 140 k-points): 12 s on 16 vCPUs (AMD EPYC).", "r²SCAN+rVV10 single point (12 atoms, 140 k-points): 15 s on 16 vCPUs (AMD EPYC).", "Together these used 7.2 vCPU-minutes."]}}